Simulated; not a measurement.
{"formula": "Cs3LiMg2Br8", "space_group": "P-3m1", "property": "relaxed structure and formation energy", "method": {"name": "r²SCAN+rVV10", "program": "dft"}, "notes": ["A learned potential took the relaxation's first steps, and DFT finished it. No distortion of lower symmetry was looked for, except any that an order of spins or orbitals brings, so the crystal may be unstable against one.", "The hull is built from a list of measured and predicted phases of these elements, in the same method. Most of those were relaxed by a learned potential and then loosely by DFT, which in a few left the potential's cell as it was.", "A label such as Cs1 counts that element's sites, in the structure's order.", "The formation energy is relative to bcc Cs, bcc Li, hcp Mg and solid Br₂.", "Our list of phases has no other structure of this formula, so none was compared.", "The gap of a halide in r²SCAN+rVV10 is typically 25 to 35% too narrow, by our tests."], "structure": {"cell": {"a": 7.584, "c": 9.892}, "sites": [["Cs", "1a", 0, 0, 0], ["Cs", "2d", "1/3", "2/3", 0.3751], ["Li", "1b", 0, 0, 0.5], ["Mg", "2d", "1/3", "2/3", 0.7824], ["Br", "2d", "1/3", "2/3", 0.0281], ["Br", "6i", 0.1612, 0.8388, 0.6764]], "relaxed_in": "r²SCAN+rVV10", "before_relaxation": {"source": "a calculated one from the Alexandria database", "space_group": "P-3m1", "cell": {"a": 7.821, "c": 10.122}, "sites": [["Cs", "1a", 0, 0, 0], ["Cs", "2d", "1/3", "2/3", 0.3664], ["Li", "1b", 0, 0, 0.5], ["Mg", "2d", "1/3", "2/3", 0.7739], ["Br", "2d", "1/3", "2/3", 0.0167], ["Br", "6i", 0.1626, 0.8374, 0.6742]]}}, "values": {"formation_energy_eV_per_atom": -1.854, "energy_above_hull_meV_per_atom": 51, "cohesive_energy_eV_per_atom": 3.24, "band_gap_eV": 4.97, "gap_is_direct": true, "least_direct_gap_eV": 4.97, "density_g_per_cm3": 3.69, "volume_Å3_per_atom": 35.2, "magnetic_order": "none", "dimensions_of_bonding": 3, "is_polar": false, "nearest_neighbours_Å": {"Mg–Br": 2.43, "Li–Br": 2.74, "Cs–Br": 3.43}, "neighbours": {"Cs1": "12 Br (6 at 3.84 and 6 at 4.39 Å) [distorted CsBr₁₂ icosahedron]", "Cs2": "10 Br (1 at 3.43, 3 at 3.74 and 6 at 3.83 Å)", "Li": "6 Br at 2.74 Å [LiBr₆ octahedron, angles 84 to 96°]", "Mg": "4 Br (1 at 2.43 and 3 at 2.49 Å) [MgBr₄ tetrahedron, angles 104 to 115°]", "Br1": "1 Mg at 2.43 Å and 4 Cs (1 at 3.43 and 3 at 4.39 Å)", "Br2": "1 Mg at 2.49 Å, 1 Li at 2.74 Å and 4 Cs (1 at 3.74, 2 at 3.83 and 1 at 3.84 Å)"}, "lowest_mixture_of_other_formulas": [{"formula": "CsMgBr3", "space_group": "P6_3/mmc", "share_of_atoms": 0.714, "formation_energy_eV_per_atom": -1.908, "structure_is_from": "the Materials Project"}, {"formula": "Cs3Li2Br5", "space_group": "Imm2", "share_of_atoms": 0.238, "formation_energy_eV_per_atom": -1.931, "structure_is_from": "the Materials Project"}, {"formula": "LiBr", "space_group": "Fm-3m", "share_of_atoms": 0.048, "formation_energy_eV_per_atom": -1.736, "structure_is_from": "the Materials Project"}], "energy_above_that_mixture_meV_per_atom": 51}, "notes_on_the_results": {"notes": ["Through its 6 Br, Li shares corners with 6 Mg. Through its 4 Br, Mg shares corners with 3 Li. That count leaves out Cs.", "No moments survive from a start with parallel spins.", "The band gap is direct, at Γ."], "on_the_method": {"known_error": "On compounds with a large volume per atom in our tests, it missed measured formation enthalpies by 0.06 eV per atom and volumes by 1.7% on average. Its competing phases and elements may have used any of our builds. Put on one zero, their energies agreed within 0.13 meV per atom in nine of ten, but about one magnetic run in fifty ended in another state."}}, "run_times": {"relaxation_and_ground_state": ["The learned potential PET-MAD, first guess at the structure, which DFT may not use (14 atoms): 12 s on 4 vCPUs (AMD EPYC).", "r²SCAN+rVV10 single point (14 atoms, 18 k-points, spin-polarised): 23 s on 4 vCPUs (Intel Xeon).", "r²SCAN+rVV10 relaxation (14 atoms, 18 k-points, 6 steps): 24 s on 4 vCPUs (Intel Xeon).", "r²SCAN+rVV10 relaxation (14 atoms, 100 k-points, 2 steps): 9 s on 16 vCPUs (Intel Xeon).", "r²SCAN+rVV10 single point with band energies (14 atoms, 18 k-points, bands at 24 k-points): 10 s on 16 vCPUs (Intel Xeon).", "r²SCAN+rVV10 single point with band energies (14 atoms, 18 k-points, bands at 3 k-points): 11 s on 4 vCPUs (Intel Xeon).", "Together these used 9.7 vCPU-minutes."]}}